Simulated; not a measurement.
{"material": "amorphous Ge₁₆Te₄₂Se₂₉S₁₃", "nominal_atomic_percent": {"Ge": 16.0, "S": 13.0, "Se": 29.0, "Te": 42.0}, "how_its_cells_were_made": "A learned potential (a NEP) cooled 6 melts of about 100 atoms (starting temperature 1200 K) at 0.7 K/ps, under 0.3 GPa, and another, PET-MAD, annealed them. VASP, in r²SCAN+rVV10 without spin, then relaxed each glass's atoms and volume at 0 K. The melts were cooled under a load, which was chosen to bring six trial glasses near their measured densities. So fast a quench leaves more disorder than a real glass has, and the composition may really crystallise or unmix.", "cell": "Number 1 of 6. One cell's values scatter about the glass's.", "atoms_in_the_cell": {"Ge": 16, "S": 13, "Se": 29, "Te": 42}, "structure": {"method": "A learned potential's quench, last relaxed in r²SCAN+rVV10 by our DFT code.", "cubic_cell_side_angstrom": 14.808, "positions_angstrom": {"Ge": [[7.85, 3.09, 7.46], [1.83, 4.48, 8.61], [10.08, 1.71, 8.76], [11.26, 0.16, 11.7], [9.43, 12.57, 11.47], [6.72, 11.58, 9.11], [6.37, 11.49, 5.53], [4.17, 12.64, 3.21], [1.89, 12.1, 1.28], [0.61, 1.65, 7.07], [2.12, 9.41, 8.94], [2.06, 1.41, 10.36], [0.63, 11.67, 6.74], [2.4, 4.13, 5.17], [13.86, 14.09, 4.81], [7.86, 14.3, 7.17]], "S": [[8.12, 2.44, 9.6], [14.72, 3.53, 8.06], [8.91, 11.46, 9.58], [2.68, 5.57, 6.86], [9.03, 14.77, 11.88], [11.65, 12.84, 11.15], [4.69, 12.99, 5.36], [9.89, 14.41, 8.07], [6.32, 10.21, 7.38], [1.1, 13.37, 5.33], [1.21, 5.99, 10.13], [6.19, 13.68, 8.55], [4.28, 4.62, 3.99]], "Se": [[10.18, 3.2, 6.92], [0.47, 8.45, 2.02], [5.33, 10.56, 10.72], [9.7, 8.63, 1.95], [6.48, 5.02, 7.31], [8.41, 12.67, 5.54], [3.3, 14.69, 11.71], [0.59, 9.6, 5.56], [2.83, 10.7, 2.99], [13.39, 1.33, 5.93], [14.71, 9.57, 0.04], [8.76, 11.33, 13.36], [1.65, 9.45, 11.28], [5.28, 4.67, 12.88], [2.52, 11.62, 8.19], [2.68, 14.21, 2.19], [14.28, 11.8, 0.88], [6.81, 1.39, 6.16], [4.1, 8.11, 8.72], [3.52, 3.06, 9.48], [11.97, 1.82, 10.15], [3.05, 11.7, 14.02], [6.61, 5.99, 11.4], [1.36, 5.95, 14.13], [2.59, 1.84, 5.73], [1.09, 0.01, 8.72], [0.49, 2.48, 11.81], [12.4, 0.79, 13.71], [6.61, 9.9, 3.74]], "Te": [[6.11, 11.75, 12.86], [9.9, 12.35, 2.13], [6.05, 8.98, 14.62], [8.05, 6.59, 8.55], [11.43, 9.91, 3.44], [5.4, 1.85, 2.49], [10.88, 0.41, 2.76], [3.49, 6.64, 10.71], [13.82, 5.5, 13.35], [8.04, 4.87, 0.89], [11.63, 3.23, 2.78], [12.04, 12.4, 5.5], [6.35, 2.42, 13.44], [2.59, 3.8, 0.17], [0.66, 2.8, 1.77], [13.54, 14.59, 2.28], [9.02, 8.03, 6.31], [14.5, 11.06, 11.19], [10.47, 3.52, 0.13], [13.19, 12.08, 7.97], [11.96, 5.88, 9.03], [5.05, 6.47, 0.8], [11.09, 8.46, 9.4], [12.5, 9.2, 11.65], [0.02, 0.34, 13.14], [3.28, 9.18, 14.34], [0.04, 8.4, 7.73], [8.64, 6.87, 12.8], [11.1, 8.49, 14.69], [11.32, 11.66, 14.73], [12.71, 6.22, 6.37], [5.65, 0.84, 11.33], [10.42, 4.9, 12.09], [0.32, 4.71, 3.75], [12.17, 5.82, 0.87], [7.63, 3.31, 3.15], [3.87, 6.95, 3.39], [7.44, 14.79, 1.86], [13.17, 7.65, 3.3], [6.43, 7.56, 4.89], [6.23, 12.29, 1.65], [10.34, 5.98, 4.92]]}}, "density": {"method": "The volume that VASP's r²SCAN+rVV10 gave after the learned potential's quench.", "known_error": "It was about 4% under the measured density in 32 chalcogenide glasses and films.", "g_per_cm3": 4.72}, "thermal_conductivity": {"method": "Calculated by the harmonic theory of Allen and Feldman, in r²SCAN+rVV10 without spin, by our plane-wave PAW DFT code. That relaxed the cell's atoms again at its volume, to 0.003 eV/Å, and found its force constants by perturbation theory, at 300 eV and Γ. They were interpolated to 4×4×4 wavevectors. The long-ranged forces of the Born charges are left out in this cell, and the levels there are smeared by 0.05 eV. A mode's diffusivity sums its couplings to the others by the heat flux, and we gave that sum's delta function a Gaussian's standard deviation of 0.34 meV, which is four spacings of the lower half of the modes. The modes have Bose–Einstein statistics, and the structure is frozen at every temperature. Anharmonicity, the long free paths of sound waves, any electrons' heat and a film's interfaces are left out.", "known_error": "It usually reads low, and it failed its check on changes. For about 35 chalcogenide glasses and films at room temperature, it gave a median of about 0.75 of the measured value, and 0.6 to 1.15 for eight in ten. Most bulk selenides read about 0.7, as did Ge₂Sb₂Te₅, the best-measured film, while one laboratory's films and two Te-rich glasses mostly read high. It followed the changes among bulk Ge–Ga–Se glasses, but among like tellurides it did worse than assuming none. Other temperatures are unchecked, and many such glasses soften or crystallise below 600 K.", "at_300_k_w_per_m_k": 0.127, "along_x_y_and_z_at_300_k_w_per_m_k": [0.122, 0.143, 0.116], "by_temperature_w_per_m_k": {"100 K": 0.12, "150 K": 0.124, "200 K": 0.126, "250 K": 0.127, "300 K": 0.127, "400 K": 0.128, "500 K": 0.128, "600 K": 0.128}, "notes_on_the_results": {"cautions": ["Its response to a field was very uneven, or off by over 10% by the program's estimate, so it was run again without the field."]}}, "run_times": ["r²SCAN+rVV10 relaxation, perturbation theory with a field and Allen–Feldman sums in our DFT code (100 atoms): 1,174 s on 16 vCPUs (AMD EPYC).", "r²SCAN+rVV10 relaxation, perturbation theory and Allen–Feldman sums in our DFT code (100 atoms): 1,004 s on 16 vCPUs (AMD EPYC)."]}